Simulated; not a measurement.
{"formula": "Al2CTe", "space_group": "I-42d", "property": "Seebeck coefficient against doping and temperature", "of": {"carriers": "electrons"}, "method": {"name": "Boltzmann equation at a constant relaxation time, on HSE06's bands with spin–orbit coupling, as our own script fitted them to its levels and r²SCAN's", "program": "The DFT code and BoltzTraP2 26.3.1", "known_error": "In our tests on 16 doped crystals with gaps under 1 eV in r²SCAN, it missed 66 measured coefficients by 20 μV/K in the median, and nine in ten by under 70."}, "notes": ["BoltzTraP2 interpolated the bands from 226 k-points that symmetry leaves distinct, and misses further points near the edges by about 1 meV.", "Each mass is that of one parabolic band with as many electrons and the same conductivity or Seebeck coefficient.", "The values without an axis are for grains of all orientations side by side.", "While one sign of carrier conducts, the coefficient depends on how the relaxation time changes with energy, and not on its length. The second set of values has scattering in proportion to the density of states, which in doped crystals missed measurements by more, nearly always falling short, and sometimes had the wrong sign.", "Doping only moves the Fermi level in the static crystal's bands, which is crude at 10²¹ per cm³. Phonon drag and polarons are left out, and whether the crystal can be so doped or so heated isn't calculated.", "The remaining notes are on the crystal's structure and ground state.", "With spin–orbit coupling a gap in r²SCAN is usually too narrow, so it needn't be nearer the real one than the gap without."], "caution": "Some of these results are doubtful; see the notes after them.", "values": {"net_doping_per_cm3": [1e+18, 1e+19, 1e+20, 1e+21], "seebeck_coefficient_microvolt_per_K": {"300 K": [-342, -159, -45, null], "600 K": [-433, -241, -88, null], "900 K": [-490, -296, -130, null]}, "seebeck_coefficient_with_scattering_by_density_of_states_microvolt_per_K": {"300 K": [-292, -118, -23, null], "600 K": [-381, -191, -49, null], "900 K": [-432, -238, -74, null]}, "seebeck_coefficient_by_axis_microvolt_per_K": {"a": {"300 K": [-341, -158, -44, null], "600 K": [-432, -239, -87, null], "900 K": [-489, -294, -129, null]}, "c": {"300 K": [-344, -162, -48, null], "600 K": [-438, -245, -92, null], "900 K": [-496, -302, -135, null]}}, "conductivity_over_relaxation_time_1e18_per_ohm_m_s": {"300 K": [0.095, 0.93, 8.3, null], "600 K": [0.09, 0.89, 8.1, null], "900 K": [0.086, 0.85, 7.9, null]}, "conductivity_over_relaxation_time_by_axis_1e18_per_ohm_m_s": {"a": {"300 K": [0.11, 1.1, 9.8, null], "600 K": [0.11, 1.1, 9.6, null], "900 K": [0.1, 1.0, 9.3, null]}, "c": {"300 K": [0.054, 0.54, 5.1, null], "600 K": [0.053, 0.53, 5.0, null], "900 K": [0.052, 0.51, 4.9, null]}}, "undoped_seebeck_coefficient_microvolt_per_K": {"900 K": -364}, "undoped_seebeck_coefficient_with_scattering_by_density_of_states_microvolt_per_K": {"900 K": -719}, "undoped_seebeck_coefficient_by_axis_microvolt_per_K": {"a": {"900 K": -440}, "c": {"900 K": -126}}, "undoped_conductivity_over_relaxation_time_1e18_per_ohm_m_s": {"900 K": 0.0028}, "undoped_conductivity_over_relaxation_time_by_axis_1e18_per_ohm_m_s": {"a": {"900 K": 0.0032}, "c": {"900 K": 0.002}}, "undoped_carriers_of_each_sign_per_cm3": {"900 K": 2.5e+16}, "fermi_level_above_the_conduction_band_bottom_eV": {"300 K": [-0.03, 0.04, 0.24, null], "600 K": [-0.13, 0.0, 0.23, null], "900 K": [-0.25, -0.06, 0.2, null]}, "conductivity_mass_in_electron_masses": {"300 K": [0.3, 0.3, 0.34, null], "600 K": [0.31, 0.32, 0.35, null], "900 K": [0.33, 0.33, 0.36, null]}, "seebeck_mass_in_electron_masses": {"300 K": [0.31, 0.31, 0.33, null], "600 K": [0.31, 0.31, 0.34, null], "900 K": [0.33, 0.33, 0.36, null]}, "highest_power_factor_over_relaxation_time_1e10_W_per_m_K2_s": {"300 K": 2.4, "600 K": 8.8, "900 K": 20}, "doping_at_that_power_factor_per_cm3": {"300 K": 1e+19, "600 K": 4e+20, "900 K": 4e+20}, "seebeck_coefficient_at_that_power_factor_microvolt_per_K": {"300 K": -133, "600 K": -57, "900 K": -83}, "with_a_coefficient_of_at_least_100_microvolt_per_K": {"highest_power_factor_over_relaxation_time_1e10_W_per_m_K2_s": {"600 K": 6.6, "900 K": 15}, "doping_at_that_power_factor_per_cm3": {"600 K": 4e+19, "900 K": 2e+20}, "seebeck_coefficient_at_that_power_factor_microvolt_per_K": {"600 K": -132, "900 K": -101}}, "gap_of_these_bands_eV": 1.26}, "structure": {"cell": {"a": 5.453, "c": 10.042}, "sites": [["Al", "8d", 0.1352, 0.25, 0.125], ["C", "4a", 0, 0, 0], ["Te", "4b", 0, 0, 0.5]], "relaxed_in": "r²SCAN", "starting_structure": "a calculated one from the Alexandria database"}, "ground_state": {"method": "r²SCAN", "program": "dft", "energy_above_hull_meV_per_atom": 103, "magnetic_order": "none"}, "notes_on_the_results": {"notes": ["The bands are r²SCAN's, corrected by a fit to HSE06's own levels at 44 k-points. Near the edges the fit misses a point that is left out of it by about 1 meV, on average.", "The bands have a gap of 1.26 eV, against a gap of 0.97 eV in r²SCAN with spin–orbit coupling.", "Within 0.3 eV of their bottom, the conduction bands have minima at Γ (one valley).", "The undoped values hang on the gap, and the coefficient above all on the assumption that electrons and holes have the same relaxation time. At 900 K they hold only for a perfect crystal, since a real one's defects can outnumber so few carriers. At 300 and 600 K the gap is too wide for the sums to give them.", "A null Seebeck coefficient at one doping is where the Fermi level would lie over 0.5 eV beyond the gap, which wasn't calculated.", "The highest power factor is sought among the dopings of 10¹⁷ to 10²¹ per cm³ that give the coefficient the carriers' own sign, and leave the Fermi level within 0.5 eV of the gap. At 600 and 900 K it is still rising at one of those limits. At 600 and 900 K its coefficient is under 100 μV/K in size, so the carriers' own conduction of heat would leave a poor thermoelectric.", "The remaining notes are on the crystal's structure and ground state.", "Without spin–orbit coupling, a narrow gap in r²SCAN of a compound of Sb, Te, Hg or Tl can be too wide as well as too narrow."]}, "run_times": {"this_property": ["r²SCAN+SOC single point with band energies, 3 runs (8 atoms, 75 k-points): from 8 s (bands at 30 k-points) to 19 s (bands at 127 k-points) on 16 vCPUs (AMD EPYC), summing to 41 s.", "r²SCAN+SOC single point with band energies, 2 runs (8 atoms, 75 k-points, bands at 12 k-points): 13 to 16 s each on 4 vCPUs (AMD EPYC).", "Gaussian-process model of a hybrid's correction to the bands, 3 runs: 1 s each on 4 vCPUs (AMD EPYC), summing to 3 s.", "HSE06+SOC single point with band energies, 2 runs (8 atoms, 75 k-points, light settings): 45 s (bands at 14 k-points) and 78 s (bands at 18 k-points) on 16 vCPUs (AMD EPYC).", "BoltzTraP2, band interpolation and Boltzmann transport (8 atoms, 10 bands, 226 irreducible k-points): 4 s on 4 vCPUs (AMD EPYC).", "BoltzTraP2, band interpolation and search for valleys (8 atoms, 10 bands, 226 irreducible k-points): 3 s on 4 vCPUs (AMD EPYC).", "Together these used 46 vCPU-minutes."]}}